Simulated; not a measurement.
{"step": "cyclo[CH2CH2CH2CH2CH2]* → cyclo[CH2CH2CH2CH2CH]* + H*", "face": "hexagonal MoSi₂(10-11)", "about": "Part of a network of reactions for the thermal atomic layer deposition of MoSi2 on itself. The slab was cut from the crystal at rev-vdW-DF2's lattice (a = 4.612, c = 6.600 Å), and is 6.8 Å thick, with its lowest 45% of atoms held and Si outermost. In rev-vdW-DF2 it had the lowest surface energy, by only 0.7%, of 24 endings of 6 low-index faces that aren't polar, each in its smallest cell, at chemical potentials midway between those of the film's equilibria with its two neighbouring solids. In rev-vdW-DF2's tests of this slab with Cl, CO and an adatom, a finer k-mesh than the energies' moved an energy of adsorption by up to 0.02 eV (1.5%), a wider cell (where the site was the same) by 0.02 eV (1.3%), and more held layers by 0.03 eV (2.0%), where the percentages are of those energies' mean size. The solid MoSi2 of a cycle's reactions is the usual form, against which this one's static energy is +0.028 eV an atom in rev-vdW-DF2. The film is taken to be this form of the crystal, though it may grow in another, or be amorphous.", "method": "Plane-wave PAW DFT in our DFT code. rev-vdW-DF2 made the structures and vibrations, from starts that learned potentials proposed, and r²SCAN+rVV10, optB88-vdW and RPBE are single points on those structures. optB88-vdW is close kin to rev-vdW-DF2, so their agreement shows little, and RPBE has no dispersion, so it binds large fragments too weakly. A star marks what is adsorbed. Each fragment is alone in its cell on a clean face, where a film that grows is crowded and rough. Energies are electronic, with no zero-point energy unless they say so. The slab is Mo18Si42, with its lowest 27 atoms held, in a cell of 1.07 nm² by 25 Å, with a dipole correction. Its k-mesh is 2×2 shifted for structures and 3×3 for energies, which are extrapolated from a Gaussian smearing of 0.2 eV. Each energy had a search for lower electronic states. rev-vdW-DF2's also tested for a magnet, and the other methods have spin only where it found one. Wavenumbers are with the slab held still, so by the reduced mass the stretch of a bond to one of its atoms is too low, by up to about half where that atom is much the lighter. Reactants and products are each at their lowest found, and apart, from runs that aren't among those timed here. Free molecules and solids were relaxed in rev-vdW-DF2 too, in cells and meshes of their own, and each method has one cutoff for them and the slab. Atoms count as bonded within 1.22 times the sum of their covalent radii plus 0.1 Å, and hollows of different stacking aren't told apart.", "search": "The learned potential PET-MAD began 18 scans and 40 guesses with the bonds half made, and refined the lowest, which it also tried at 24 other places. Another learned potential climbed from 32 copies of the lowest tops. DFT tried 3 of the lowest paths, and a lower one may exist. Moves between sites and conformers are taken to be faster than the step. One calculator jumped between all these structures, which is the likely cause of any warning on its trajectory's energy.", "known_errors": ["Against 15 barriers of small molecules on Ru, Rh, Ir and NiAl, derived from measurements (three are those of functionals that match molecular beams, one of them RPBE), the mean absolute error was 0.41 eV (46% of the mean size) in rev-vdW-DF2, 0.50 (55%) in r²SCAN+rVV10, 0.35 (39%) in optB88-vdW and 0.16 (18%) in RPBE. On average rev-vdW-DF2 put the 7 from the gas 0.56 eV (77%) too low, the 5 splittings on the surface 0.29 eV (31%) too low and the 3 recombinations 0.28 eV (22%) too high. In rev-vdW-DF2, 29 differences between them of over 0.2 eV (0.87 on average) were 58% off, and 86% had the right sign. So rev-vdW-DF2 missed our pass mark (0.2 eV and 25%, with differences under 50% off and 85% right in sign). RPBE met it. Trends between faces are barely tested. No measured case had a halogen, a precursor or a large ligand, or was on Mo or a silicide.", "A random 162 steps were searched again on PET-MAD alone, about three times as hard and from another seed. In rev-vdW-DF2 its top was over 0.1 eV lower (about 14% of a typical barrier) in 24, and that much higher in 11. Only 10 of the lower ones were converged saddles that lead to the products, and those were at most 0.5 eV lower.", "As a test of the program alone, VASP made r²SCAN+rVV10 single points on the same structures for 1099 steps of smaller fragments without spin. Its barriers differed from our DFT code's by a mean 0.004 eV (0.6% of their mean size), and by at most 0.03."], "outcome": "The top is a saddle that was converged on DFT's forces, with a negative curvature along its mode. DFT relaxations from its two sides gave the structures before and after it. Those could stop at 0.05 eV/Å, so either may be a shelf and no true minimum.", "top_above_the_reactants_eV": {"rev-vdW-DF2": 1.4, "r²SCAN+rVV10": 1.4, "optB88-vdW": 1.49, "RPBE": 1.8, "range": "0.40 eV, 26% of their mean size (0.09 eV without RPBE)"}, "top_above_the_free_molecule_eV": {"rev-vdW-DF2": 0.96, "r²SCAN+rVV10": 0.97, "optB88-vdW": 0.96, "RPBE": 2.01, "range": "1.05 eV, 86% of their mean size (0.01 eV without RPBE)", "signs": "agree"}, "reaction_energy_eV": {"rev-vdW-DF2": -0.34, "r²SCAN+rVV10": -0.53, "optB88-vdW": -0.28, "RPBE": 0.02, "range": "0.55 eV, 188% of their mean size (0.25 eV without RPBE)", "signs": "too near zero to tell"}, "rates": {"about": "By transition-state theory, at kT/h over the highest in free energy of the top and the two sides, with no tunnelling, diffusion or count of equivalent paths. Where two fragments meet, a constant is per site, and is to be multiplied by both coverages. The adsorbate's atoms vibrate harmonically on a rigid slab, with imaginary modes and those under 50 cm⁻¹ raised to that, which understates the entropy of what is loosely bound.", "°C": [200, 300, 400], "forward": {"rev-vdW-DF2_zero_point_change_to_the_top_eV": -0.16, "rev-vdW-DF2_prefactor_over_the_top_at_300_°C_per_s": "3.0e+11", "log10_rate_constant_per_s": {"rev-vdW-DF2": [-1.7, 0.6, 2.2], "r²SCAN+rVV10": [-1.8, 0.5, 2.2], "optB88-vdW": [-2.7, -0.2, 1.5], "RPBE": [-6.1, -3.0, -0.8], "range": [4.4, 3.6, 3.0], "range_without_RPBE": [1.0, 0.8, 0.7]}}, "backward": {"rev-vdW-DF2_zero_point_change_to_the_top_eV": -0.06, "rev-vdW-DF2_prefactor_over_the_top_at_300_°C_per_s": "7.5e+12", "log10_rate_constant_per_s": {"rev-vdW-DF2": [-5.0, -1.9, 0.4], "r²SCAN+rVV10": [-7.1, -3.6, -1.1], "optB88-vdW": [-5.4, -2.2, 0.1], "RPBE": [-5.6, -2.3, 0.0], "range": [2.1, 1.7, 1.5], "range_without_RPBE": [2.1, 1.7, 1.5]}}, "from_the_gas": {"about": "Of an ideal gas that is trapped at every collision, and then either leaves or takes this step, on 15 sites a nm².", "collisions_per_site_and_s_at_10_Pa": [9600.0, 8800.0, 8100.0], "log10_chance_per_collision": {"rev-vdW-DF2": [-13.3, -11.7, -10.4], "r²SCAN+rVV10": [-13.5, -11.8, -10.5], "optB88-vdW": [-13.3, -11.7, -10.4], "RPBE": [-24.6, -20.9, -18.3], "range": [11.3, 9.2, 7.9], "range_without_RPBE": [0.2, 0.1, 0.1]}}}, "in_rev-vdW-DF2": {"apart": {"cyclo[CH2CH2CH2CH2CH2]*": "no bond to the slab", "cyclo[CH2CH2CH2CH2CH]*": "C to 1 Si", "H*": "H to 1 Mo and 1 Si"}, "along_the_path": {"before": {"eV_against_the_top_on_the_structures_mesh": -1.33, "parting_C7–H8_Å": 1.1, "bonded": "no bond to the slab"}, "top": {"eV_against_the_top_on_the_structures_mesh": 0.0, "parting_C7–H8_Å": 1.78, "bonded": "H to 1 Mo and 1 Si"}, "after": {"eV_against_the_top_on_the_structures_mesh": -0.08, "parting_C7–H8_Å": 2.24, "bonded": "C to 1 Mo; H to 1 Mo and 1 Si"}}, "at_the_top": {"bonds_to_the_slab_Å": {"H8–Si(s)": [1.72], "H8–Mo(s)": [1.9]}, "own_bonds_Å": {"C1–C4": 1.54, "C4–C7": 1.53, "C7–C10": 1.54, "C1–C13": 1.53, "C10–C13": 1.54}, "bader_charge_e": -0.5, "bader_charges_e": {"C1": 0.04, "C4": 0.03, "C7": -0.17, "C10": 0.02, "C13": 0.04}, "work_function_eV": {"clean": 5.07, "with_it": 4.5}, "d_band_centre_of_the_bonded_atoms_when_clean_eV": -0.1, "largest_move_of_a_slab_atom_Å": 0.32, "wavenumbers_cm-1": "338i 45 59 84 118 148 168 269 526 586 626 731 783 830 833 880 893 914 973 995 1012 1051 1118 1148 1186 1197 1251 1267 1277 1290 1294 1335 1418 1425 1435 1447 2902 2906 2918 2935 2939 2983 2990 2993 2998", "structure_Å": "C1 0.00 0.00 3.80; H2 0.88 0.19 4.44; H3 -0.90 0.25 4.39; C4 0.09 0.82 2.50; H5 0.44 1.85 2.65; H6 -0.92 0.89 2.05; C7 1.05 0.01 1.62; H8 -0.18 -0.49 0.44; H9 2.05 0.45 1.61; C10 1.08 -1.43 2.18; H11 0.91 -2.21 1.42; H12 2.09 -1.63 2.59; C13 0.03 -1.45 3.30; H14 0.25 -2.18 4.08; H15 -0.96 -1.71 2.88; Mo(s) 0.63 0.31 -1.08; Si(s) -1.72 -1.11 0.00"}}, "notes": ["In RPBE the reactant lies above the free molecule at this structure, so that method's rates here mean little.", "No barrier was sought between the gas and its adsorbed state."], "run_times": ["a search for a fragment's poses with the learned potential PET-MAD (75 atoms): 543 s on 16 vCPUs (Intel Xeon).", "a search for a step's saddles with the learned potential PET-MAD (75 atoms): 986 s on 16 vCPUs (Intel Xeon).", "rev-vdW-DF2 search for a saddle and its ends in our DFT code, with the learned potential PET-MAD choosing the steps (75 atoms): 412 s on 16 vCPUs (AMD EPYC).", "rev-vdW-DF2 relaxation of a slab in our DFT code (60 atoms): 35 s on 16 vCPUs (Intel Xeon).", "rev-vdW-DF2 single point on a slab in our DFT code, with a search for lower electronic states, 3 runs (60 to 75 atoms): 21 to 472 s each on 16 vCPUs (AMD EPYC, Intel Xeon).", "r²SCAN+rVV10 single point on a slab in our DFT code, with a search for lower electronic states, 2 runs (60 to 75 atoms): 94 to 128 s each on 16 vCPUs (AMD EPYC, Intel Xeon).", "optB88-vdW single point on a slab in our DFT code, with a search for lower electronic states, 2 runs (60 to 75 atoms): 32 to 38 s each on 16 vCPUs (AMD EPYC, Intel Xeon).", "RPBE single point on a slab in our DFT code, with a search for lower electronic states, 2 runs (60 to 75 atoms): 33 to 85 s each on 16 vCPUs (Intel Xeon).", "searches for saddles and their ends with a learned potential, and not DFT (75 atoms): 37 s on one shared H100.", "rev-vdW-DF2 force constants of an adsorbate by finite differences in our DFT code, 3 runs (75 atoms): 349 to 533 s each on 16 vCPUs (AMD EPYC, Intel Xeon)."]}